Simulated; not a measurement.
{"formula": "LaZn", "space_group": "Pnma", "property": "electric field gradients and quadrupole couplings", "method": {"name": "r²SCAN", "program": "dft", "known_error": "In our tests on 74 crystals, 83 quadrupole couplings of various elements lay typically 10% from the measured ones, and within 25% four times in five, though small ones can be far off."}, "notes": ["The gradients are for atoms at rest. Vzz is the tensor's principal value of largest size. A coupling is the size of eQVzz/h, for the isotope's tabulated quadrupole moment Q (Stone, IAEA, INDC(NDS)-0833, 2021)."], "caution": "Some of these results are doubtful; see the notes after them.", "structure": {"cell": {"a": 8.82, "b": 4.474, "c": 5.505}, "sites": [["La", "4c", 0.1765, 0.25, 0.0696], ["Zn", "4c", 0.0209, 0.25, 0.5857]], "relaxed_in": "r²SCAN", "starting_structure": "a calculated one from the Alexandria database"}, "values": {"sites": {"La": {"Vzz_1e21_V_per_m2": 9.49, "asymmetry": 0.71, "Vzz_axis": "towards a neighbouring Zn", "isotope": "139La", "quadrupole_coupling_size_MHz": 47.3, "highest_NQR_line_MHz": 9.58}, "Zn": {"Vzz_1e21_V_per_m2": 5.8, "asymmetry": 0.35, "isotope": "67Zn", "quadrupole_coupling_size_MHz": 17.1, "highest_NQR_line_MHz": 5.02}}}, "ground_state": {"method": "r²SCAN", "program": "dft", "energy_above_hull_meV_per_atom": 31, "magnetic_order": "none"}, "notes_on_the_results": {"notes": ["At Zn, a coarser mesh of k-points may change the gradient by up to a quarter, or by 0.04 × 10²¹ V/m² where it is small.", "The remaining notes are on the crystal's structure and ground state.", "The crystal lies 31 meV per atom above another structure of this formula, a measured one (COD 9008827) in space group Pm-3m."]}, "run_times": {"this_property": ["r²SCAN single point with electric field gradients, 2 runs (8 atoms): 7 s (800 k-points) and 17 s (1,820 k-points) on 16 vCPUs (AMD EPYC)."]}}